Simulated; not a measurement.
{"formula": "MnSnO(PO4)", "space_group": "P-1", "property": "relaxed structure and formation energy", "method": {"name": "r²SCAN+U (U = 1.7 eV on Mn)", "program": "dft", "known_error": "On oxides and halides with a U in our tests, it missed measured formation enthalpies by 0.03 eV per atom and volumes by 1% on average. Its competing phases and elements may have used any of our builds. Put on one zero, their energies agreed within 0.13 meV per atom in nine of ten, but about one magnetic run in fifty ended in another state."}, "notes": ["A learned potential took the relaxation's first steps, and DFT finished it. No distortion of lower symmetry was looked for, except any that an order of spins or orbitals brings, so the crystal may be unstable against one.", "The values with spin–orbit coupling rest on a further run, with no atom moved and the spins started along c. All the others leave it out.", "The hull is built from a list of measured and predicted phases of these elements, in the same method. Most of those were relaxed by a learned potential and then loosely by DFT, which in a few left the potential's cell as it was.", "The energies of the metals with a U, and of O₂, F₂ and Cl₂, each have a shift that is fitted to measured formation enthalpies.", "A label such as O1 counts that element's sites, in the structure's order.", "The formation energy is relative to Mn's fitted energy, grey Sn, black P (measured enthalpies usually start from red P or else from white P, which lies higher) and O₂'s fitted energy.", "Our list of phases has no other structure of this formula, so none was compared.", "Its gap is called direct or indirect in the zone of the magnetic cell, which is twice as large as the crystal's primitive cell and folds its bands.", "In our tests on oxides of divalent Mn or Ni, the gap in r²SCAN with a U was mostly too narrow, by up to 1.8 eV.", "r²SCAN+U can choose the wrong magnetic order, or give one to a crystal that really has none."], "values": {"formation_energy_eV_per_atom": -2.195, "energy_above_hull_meV_per_atom": 56, "band_gap_eV": 1.48, "gap_is_direct": false, "least_direct_gap_eV": 1.57, "density_g_per_cm3": 5.06, "volume_Å3_per_atom": 11.69, "magnetic_order": "antiferromagnetic", "kind_of_order_is_decided_in_this_method": true, "net_moment_μB_per_formula_unit": 0.0, "formation_energy_with_spin_orbit_eV_per_atom": -2.192, "band_gap_with_spin_orbit_eV": 1.49, "dimensions_of_bonding": 3, "is_polar": false, "nearest_neighbours_Å": {"P–O": 1.51, "Sn–O": 2.06, "Mn–O": 2.1}, "neighbours": {"Mn": "7 O (6 at 2.10 to 2.32 and 1 at 2.73 Å) [1 more O at 2.95 Å]", "Sn": "5 O at 2.06 to 2.23 Å", "P": "4 O (1 at 1.51, 2 at 1.55 and 1 at 1.56 Å)", "O1, O4 and O5": "1 P at 1.55 to 1.56 Å, 1 Mn at 2.20 to 2.29 Å and 1 Sn at 2.17 to 2.23 Å", "O2": "1 P at 1.51 Å and 2 Mn at 2.13 and 2.73 Å", "O3": "2 Sn at 2.06 and 2.14 Å and 2 Mn at 2.10 and 2.32 Å"}, "shortest_distances_of_other_pairs_Å": {"Mn–P": 3.01, "Sn–Sn": 3.09, "Mn–Sn": 3.38, "Mn–Mn": 3.39}, "lowest_mixture_of_other_formulas": [{"formula": "Mn3(PO4)2", "space_group": "P2_1/c", "share_of_atoms": 0.542, "formation_energy_eV_per_atom": -2.431, "structure_is_from": "the Materials Project"}, {"formula": "Sn3(PO4)2", "space_group": "P2_1/c", "share_of_atoms": 0.271, "formation_energy_eV_per_atom": -2.084, "structure_is_from": "the Materials Project"}, {"formula": "SnO2", "space_group": "P4_2/mnm", "share_of_atoms": 0.188, "formation_energy_eV_per_atom": -1.968, "structure_is_from": "the Materials Project"}], "energy_above_that_mixture_meV_per_atom": 56}, "structure": {"cell": {"a": 5.248, "b": 6.229, "c": 6.494, "alpha": 104.55, "beta": 110.14, "gamma": 97.89}, "sites": [["Mn", "2i", 0.1648, 0.1134, 0.2923], ["Sn", "2i", 0.4167, 0.7231, 0.9727], ["P", "2i", 0.1729, 0.6658, 0.3869], ["O", "2i", 0.0451, 0.4196, 0.2131], ["O", "2i", 0.0601, 0.2295, 0.5838], ["O", "2i", 0.2485, 0.0152, 0.9561], ["O", "2i", 0.335, 0.8091, 0.2846], ["O", "2i", 0.3975, 0.6726, 0.6189]], "relaxed_in": "r²SCAN+U (U = 1.7 eV on Mn)", "before_relaxation": {"source": "a calculated one from the Open Quantum Materials Database", "space_group": "P-1", "cell": {"a": 5.189, "b": 6.247, "c": 6.526, "alpha": 105.73, "beta": 109.75, "gamma": 97.1}, "sites": [["Mn", "2i", 0.1739, 0.1245, 0.2897], ["Sn", "2i", 0.4195, 0.7231, 0.9778], ["P", "2i", 0.1619, 0.6694, 0.3847], ["O", "2i", 0.0465, 0.4216, 0.2058], ["O", "2i", 0.0845, 0.2353, 0.589], ["O", "2i", 0.2443, 0.0169, 0.9557], ["O", "2i", 0.3248, 0.8162, 0.2865], ["O", "2i", 0.3884, 0.6762, 0.6159]]}}, "notes_on_the_results": {"notes": ["Through its 7 O, Mn shares edges with 2 Mn, 3 Sn and 1 P, and corners with 1 Sn and 3 P. Through its 5 O, Sn shares edges with 3 Mn and 1 Sn, and corners with 1 Mn and 3 P. Through its 4 O, P shares an edge with 1 Mn, and corners with 3 Mn and 3 Sn.", "Occupations of the d shells' natural orbitals, out of 1 for each spin, with U = 1.7 eV on Mn: Mn, majority 1.00 × 3, 0.99 × 2 and minority 0.08, 0.07, 0.03 × 2, 0.02."]}, "run_times": {"relaxation_and_ground_state": ["The learned potential PET-OMat, first guess at the structure, which DFT may not use (16 atoms): 17 s on 4 vCPUs (AMD EPYC).", "r²SCAN+U single point, 9 runs (16 atoms, spin-polarised): from 15 s to 21 s (both of those: 36 k-points, light settings) on 4 vCPUs (AMD EPYC), summing to 2.7 min.", "r²SCAN+U single point, 18 runs (spin-polarised): from 7 s (32 atoms, 18 k-points, light settings) to 33 s (16 atoms, 240 k-points) on 16 vCPUs (AMD EPYC), summing to 3.9 min.", "r²SCAN+U relaxation (16 atoms, 48 k-points, spin-polarised, 8 steps): 16 s on 16 vCPUs (AMD EPYC).", "r²SCAN+U single point with band energies, 4 runs (32 atoms, spin-polarised): from 13 s (18 k-points, bands at 13 k-points) to 50 s (120 k-points, bands at 78 k-points) on 16 vCPUs (AMD EPYC), summing to 2.2 min.", "r²SCAN+U+SOC single point with band energies (32 atoms, 18 k-points, bands at 13 k-points): 49 s on 16 vCPUs (AMD EPYC).", "Together these used 2.1 vCPU-hours."]}}